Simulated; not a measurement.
{"formula": "K6GeBr8", "space_group": "R-3", "property": "relaxed structure and formation energy", "method": {"name": "r²SCAN+rVV10", "program": "dft"}, "notes": ["A learned potential took the relaxation's first steps, and DFT finished it. No distortion of lower symmetry was looked for, except any that an order of spins or orbitals brings, so the crystal may be unstable against one.", "The hull is built from a list of measured and predicted phases of these elements, in the same method. Most of those were relaxed by a learned potential and then loosely by DFT, which in a few left the potential's cell as it was.", "A label such as Br1 counts that element's sites, in the structure's order.", "The formation energy is relative to bcc K, diamond Ge and solid Br₂.", "Our list of phases has no other structure of this formula, so none was compared.", "The gap of a halide in r²SCAN+rVV10 is typically 25 to 35% too narrow, by our tests."], "structure": {"cell": {"a": 9.532, "c": 19.017}, "sites": [["K", "18f", 0.0166, 0.4018, 0.9211], ["Ge", "3a", 0, 0, 0], ["Br", "6c", 0, 0, 0.3418], ["Br", "18f", 0.0091, 0.2478, 0.0856]], "relaxed_in": "r²SCAN+rVV10", "before_relaxation": {"source": "a calculated one from the Alexandria database", "space_group": "R-3", "cell": {"a": 9.8, "c": 19.45}, "sites": [["K", "18f", 0.0201, 0.3999, 0.9212], ["Ge", "3a", 0, 0, 0], ["Br", "6c", 0, 0, 0.3411], ["Br", "18f", 0.0119, 0.2456, 0.0848]]}}, "values": {"formation_energy_eV_per_atom": -1.673, "energy_above_hull_meV_per_atom": 38, "cohesive_energy_eV_per_atom": 3.1, "band_gap_eV": 3.93, "gap_is_direct": false, "least_direct_gap_eV": 4.0, "density_g_per_cm3": 3.15, "volume_Å3_per_atom": 33.25, "magnetic_order": "none", "dimensions_of_bonding": 3, "is_polar": false, "nearest_neighbours_Å": {"Ge–Br": 2.83, "K–Br": 3.26}, "neighbours": {"K": "7 Br at 3.26 to 3.47 Å", "Ge": "6 Br at 2.83 Å [GeBr₆ octahedron]", "Br1": "6 K (3 at 3.26 and 3 at 3.34 Å)", "Br2": "1 Ge at 2.83 Å and 5 K at 3.26 to 3.47 Å"}, "shortest_distances_of_other_pairs_Å": {"K–K": 3.63}, "lowest_mixture_of_other_formulas": [{"formula": "KBr", "space_group": "Fm-3m", "share_of_atoms": 0.6, "formation_energy_eV_per_atom": -1.979, "structure_is_from": "the Materials Project"}, {"formula": "K3Ge2Br7", "space_group": "P2_1/c", "share_of_atoms": 0.4, "formation_energy_eV_per_atom": -1.308, "structure_is_by_analogy": true}], "energy_above_that_mixture_meV_per_atom": 38}, "notes_on_the_results": {"notes": ["No moments survive from a start with parallel spins.", "The band gap is indirect, from the zone-boundary point k = (0, 0, 1.5) to the zone-boundary point k = (0.5, 0, 0.5). The least direct gap lies at the zone-boundary point k = (0.5, 0, 0.5). Here k is in the reciprocal axes of the conventional cell."], "on_the_method": {"known_error": "On compounds with a large volume per atom in our tests, it missed measured formation enthalpies by 0.06 eV per atom and volumes by 1.7% on average. Its competing phases and elements may have used any of our builds. Put on one zero, their energies agreed within 0.13 meV per atom in nine of ten, but about one magnetic run in fifty ended in another state."}}, "run_times": {"relaxation_and_ground_state": ["The learned potential PET-MAD, first guess at the structure, which DFT may not use (15 atoms): 15 s on 4 vCPUs (Intel Xeon).", "r²SCAN+rVV10 single point (15 atoms, 3×3×3 k-mesh, spin-polarised): 29 s on 4 vCPUs (Intel Xeon).", "r²SCAN+rVV10 single point (15 atoms, 80 k-points): 14 s on 16 vCPUs (Intel Xeon).", "r²SCAN+rVV10 relaxation (15 atoms, 3×3×3 k-mesh, 5 steps): 12 s on 16 vCPUs (Intel Xeon).", "r²SCAN+rVV10 single point with band energies, 2 runs (15 atoms, 3×3×3 k-mesh): 13 s (bands at 33 k-points) and 14 s (bands at 44 k-points) on 16 vCPUs (Intel Xeon).", "Together these used 17 vCPU-minutes."]}}